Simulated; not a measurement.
{"step": "AlH2Cl* → AlHCl* + H*", "face": "RuAl(110)", "about": "Part of a network of reactions for the thermal atomic layer deposition of RuAl on itself. The slab was cut from the crystal at rev-vdW-DF2's lattice (a = 2.993 Å), and is 6.3 Å thick, with its lowest 50% of atoms held and Al and Ru outermost. In rev-vdW-DF2 its surface energy is 42% above that of the lowest face that was tried, (100), at chemical potentials midway between those of the film's equilibria with its two neighbouring solids. In rev-vdW-DF2's tests of this slab with Cl, CO and an adatom, a finer k-mesh than the energies' moved an energy of adsorption by up to 0.007 eV (0.4%), a wider cell (where the site was the same) by 0.01 eV (0.6%), and more held layers by 0.05 eV (2.7%), where the percentages are of those energies' mean size. The clean slab has no moment in rev-vdW-DF2, but r²SCAN+rVV10 has a magnetic state that is 1 meV an atom lower, which isn't used.", "method": "Plane-wave PAW DFT in our DFT code. rev-vdW-DF2 made the structures and vibrations, from starts that learned potentials proposed, and r²SCAN+rVV10, optB88-vdW and RPBE are single points on those structures. optB88-vdW is close kin to rev-vdW-DF2, so their agreement shows little, and RPBE has no dispersion, so it binds large fragments too weakly. A star marks what is adsorbed. Each fragment is alone in its cell on a clean face, where a film that grows is crowded and rough. Energies are electronic, with no zero-point energy unless they say so. The slab is Al32Ru32, with its lowest 32 atoms held, in a cell of 1.01 nm² by 22.5 Å, with a dipole correction. Its k-mesh is 2×2 shifted for structures and 3×3 for energies, which are extrapolated from a Gaussian smearing of 0.2 eV. Each energy had a search for lower electronic states. rev-vdW-DF2's also tested for a magnet, and the other methods have spin only where it found one. Wavenumbers are with the slab held still, so by the reduced mass the stretch of a bond to one of its atoms is too low, by up to about half where that atom is much the lighter. Reactants and products are each at their lowest found, and apart, from runs that aren't among those timed here. Free molecules and solids were relaxed in rev-vdW-DF2 too, in cells and meshes of their own, and each method has one cutoff for them and the slab. Atoms count as bonded within 1.22 times the sum of their covalent radii plus 0.1 Å, and hollows of different stacking aren't told apart.", "search": "The learned potential PET-MAD began 18 scans and 40 guesses with the bonds half made, and refined the lowest, which it also tried at 24 other places. Another learned potential climbed from 32 copies of the lowest tops. DFT tried 1 of the lowest paths, and a lower one may exist. Moves between sites and conformers are taken to be faster than the step. One calculator jumped between all these structures, which is the likely cause of any warning on its trajectory's energy.", "known_errors": ["Against 15 barriers of small molecules on Ru, Rh, Ir and NiAl, derived from measurements (three are those of functionals that match molecular beams, one of them RPBE), the mean absolute error was 0.41 eV (46% of the mean size) in rev-vdW-DF2, 0.50 (55%) in r²SCAN+rVV10, 0.35 (39%) in optB88-vdW and 0.16 (18%) in RPBE. On average rev-vdW-DF2 put the 7 from the gas 0.56 eV (77%) too low, the 5 splittings on the surface 0.29 eV (31%) too low and the 3 recombinations 0.28 eV (22%) too high. In rev-vdW-DF2, 29 differences between them of over 0.2 eV (0.87 on average) were 58% off, and 86% had the right sign. So rev-vdW-DF2 missed our pass mark (0.2 eV and 25%, with differences under 50% off and 85% right in sign). RPBE met it. Trends between faces are barely tested. No measured case had a halogen, a precursor or a large ligand, or was on Mo or a silicide.", "In all 26 whole reactions that were checked against tabulated enthalpies (of metal halides, carbonyls and RuO₄), all four methods put the way from the gaseous precursor to the film too far uphill, by a mean 1.6 to 1.9 eV a molecule (47% to 57% of the mean size). Their spread doesn't show this error, and how it's shared among the steps is unknown.", "A random 162 steps were searched again on PET-MAD alone, about three times as hard and from another seed. In rev-vdW-DF2 its top was over 0.1 eV lower (about 14% of a typical barrier) in 24, and that much higher in 11. Only 10 of the lower ones were converged saddles that lead to the products, and those were at most 0.5 eV lower.", "As a test of the program alone, VASP made r²SCAN+rVV10 single points on the same structures for 1099 steps of smaller fragments without spin. Its barriers differed from our DFT code's by a mean 0.004 eV (0.6% of their mean size), and by at most 0.03."], "outcome": "The top is a saddle that was converged on DFT's forces, with a negative curvature along its mode. DFT relaxations from its two sides gave the structures before and after it. Those could stop at 0.05 eV/Å, so either may be a shelf and no true minimum.", "top_above_the_reactants_eV": {"rev-vdW-DF2": 0.02, "r²SCAN+rVV10": 0.03, "optB88-vdW": 0.03, "RPBE": 0.03, "range": "0.01 eV, of values near zero (0.01 eV without RPBE)"}, "top_above_the_free_molecule_eV": {"rev-vdW-DF2": -3.81, "r²SCAN+rVV10": -4.32, "optB88-vdW": -3.63, "RPBE": -3.25, "range": "1.07 eV, 29% of their mean size (0.69 eV without RPBE)", "signs": "agree"}, "reaction_energy_eV": {"rev-vdW-DF2": 0.02, "r²SCAN+rVV10": 0.01, "optB88-vdW": 0.03, "RPBE": 0.05, "range": "0.04 eV, of values near zero (0.02 eV without RPBE)", "signs": "too near zero to tell"}, "rates": {"about": "By transition-state theory, at kT/h over the highest in free energy of the top and the two sides, with no tunnelling, diffusion or count of equivalent paths. Where two fragments meet, a constant is per site, and is to be multiplied by both coverages. The adsorbate's atoms vibrate harmonically on a rigid slab, with imaginary modes and those under 50 cm⁻¹ raised to that, which understates the entropy of what is loosely bound.", "°C": [200, 300, 400], "forward": {"rev-vdW-DF2_zero_point_change_to_the_top_eV": -0.04, "rev-vdW-DF2_prefactor_over_the_top_at_300_°C_per_s": "1.0e+13", "log10_rate_constant_per_s": {"rev-vdW-DF2": [12.5, 12.7, 12.7], "r²SCAN+rVV10": [12.7, 12.8, 12.8], "optB88-vdW": [12.4, 12.6, 12.7], "RPBE": [12.3, 12.4, 12.5], "range": [0.4, 0.4, 0.3], "range_without_RPBE": [0.3, 0.2, 0.1]}}, "backward": "In every method its free energy only falls, so it's at the theory's ceiling of kT/h, about 1e13 per s.", "from_the_gas": {"about": "Of an ideal gas that is trapped at every collision, and then either leaves or takes this step, on 15 sites a nm².", "collisions_per_site_and_s_at_10_Pa": [10000.0, 9100.0, 8400.0], "log10_chance_per_collision": {"rev-vdW-DF2": [0.0, 0.0, 0.0], "r²SCAN+rVV10": [0.0, 0.0, 0.0], "optB88-vdW": [0.0, 0.0, 0.0], "RPBE": [0.0, 0.0, 0.0], "range": [0.0, 0.0, 0.0], "range_without_RPBE": [0.0, 0.0, 0.0]}}}, "in_rev-vdW-DF2": {"apart": {"AlH2Cl*": "Al to 2 Al and 2 Ru; H to 1 Ru (×2)", "AlHCl*": "Al to 2 Al and 2 Ru; H to 1 Ru", "H*": "H to 2 Ru"}, "along_the_path": {"before": {"eV_against_the_top_on_the_structures_mesh": -0.02, "parting_Al1–H3_Å": 2.02, "bonded": "Al to 2 Al and 2 Ru; H to 1 Ru (×2)"}, "top": {"eV_against_the_top_on_the_structures_mesh": 0.0, "parting_Al1–H3_Å": 2.43, "bonded": "Al to 2 Al and 2 Ru; H to 1 Ru (×2)"}, "after": {"eV_against_the_top_on_the_structures_mesh": -0.12, "parting_Al1–H3_Å": 3.08, "bonded": "Al to 2 Al and 2 Ru; H to 2 Ru; H to 1 Ru"}}, "at_the_top": {"bonds_to_the_slab_Å": {"Al1–Ru(s)": [2.42, 2.45], "Al1–Al(s)": [2.89, 2.89], "H3–Ru(s)": [1.66], "H4–Ru(s)": [1.67]}, "own_bonds_Å": {"Al1–Cl2": 2.1, "Al1–H4": 1.99}, "bader_charge_e": 0.57, "bader_charges_e": {"Al1": 1.9, "Cl2": -0.8, "H3": -0.2, "H4": -0.33}, "work_function_eV": {"clean": 4.91, "with_it": 5.34}, "d_band_centre_of_the_bonded_atoms_when_clean_eV": -0.83, "largest_move_of_a_slab_atom_Å": 0.15, "wavenumbers_cm-1": "368i 37 67 168 192 197 232 255 561 604 1764 1776", "structure_Å": "Al1 0.00 0.00 1.95; Cl2 0.06 0.06 4.05; H3 1.46 1.90 1.50; H4 -1.14 -1.61 1.72; Al(s) -1.74 1.19 -0.03; Al(s) 1.69 -1.24 -0.03; Ru(s) 0.89 1.26 0.08; Ru(s) -0.92 -1.30 0.09"}}, "notes": ["No barrier was sought between the gas and its adsorbed state."], "run_times": ["a search for a fragment's poses with the learned potential PET-MAD (68 atoms): 158 s on 16 vCPUs (Intel Xeon).", "a search for a step's saddles with the learned potential PET-MAD (68 atoms): 306 s on 16 vCPUs (Intel Xeon).", "rev-vdW-DF2 search for a saddle and its ends in our DFT code, with the learned potential PET-MAD choosing the steps (68 atoms): 188 s on 16 vCPUs (Intel Xeon).", "rev-vdW-DF2 relaxation of a slab in our DFT code (64 atoms): 22 s on 16 vCPUs (AMD EPYC).", "rev-vdW-DF2 single point on a slab in our DFT code, with a search for lower electronic states, 3 runs (64 to 68 atoms): 40 to 566 s each on 16 vCPUs (AMD EPYC, Intel Xeon).", "r²SCAN+rVV10 single point on a slab in our DFT code, with a search for lower electronic states, 2 runs (64 to 68 atoms): 60 to 301 s each on 16 vCPUs (AMD EPYC, Intel Xeon).", "optB88-vdW single point on a slab in our DFT code, with a search for lower electronic states, 2 runs (64 to 68 atoms): 61 to 63 s each on 16 vCPUs (Intel Xeon).", "RPBE single point on a slab in our DFT code, with a search for lower electronic states, 2 runs (64 to 68 atoms): 21 to 22 s each on 16 vCPUs (AMD EPYC, Intel Xeon).", "searches for saddles and their ends with a learned potential, and not DFT (68 atoms): 27 s on one shared H100.", "rev-vdW-DF2 force constants of an adsorbate by finite differences in our DFT code (68 atoms): 420 s on 16 vCPUs (Intel Xeon)."]}